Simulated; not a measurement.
{"material": "Ho on GaAs(110)", "family": "semiconductors under one contact", "design": {"semiconductor": "GaAs", "face": "(110)", "contact": "Ho"}, "name": "Ho on GaAs(110)", "semiconductor": "GaAs", "semiconductor_face": "(110)", "contact": "Ho", "contact_structure": "hcp", "contact_space_group": "P6_3/mmc", "spin": "none, so any magnetic order is left out", "terminating_element": null, "segregated_element": null, "method": "Periodic cells of alternating semiconductor and contact, each with two interfaces and its own orientation of the contact, which takes the strain. The learned potential PET-MAD chose each cell's endings and arrangement. Our DFT code then relaxed all but the semiconductor's middle in r²SCAN (PAW, 480 eV). A barrier joins r²SCAN's Fermi level to the bulk's HSE06 band edges through the electrostatic potential in that middle, with spin–orbit coupling in the valence edge. It and the interface energy are means of the cell's two interfaces. The interface energy is against the bulk semiconductor and the strained contact, whose strain energy is the learned potential's, at the chemical potentials given, which are in the middle of any range that is left free, and against the pure element for any added atoms. That with no reservoir has each cell at the potentials that favour it least, of those that the two crystals allow. A relaxation has settled once its forces are under 0.12 eV/Å and the next step promises under 0.03 eV, or once they are under 0.35 eV/Å and two steps have gained under 0.03 eV.", "check_against_measurements": {"summary": "The calculated electron barriers were compared with 84 published values, for cleanly laid metals and a few silicides on 16 semiconductors, and their difference between two semiconductors under one contact was 0.42 eV off (root mean square), or 0.38 eV without two partly finished cases. Diamond, SiC, GaN and ZnO were then set aside, as their barriers had been 0.6 to 1.2 eV off in separate checks of changing the contact, and on the other eleven it was 0.30 eV off, against 0.58 eV for predicting none, with barriers that were 0.16 eV too low on average, and nearly 0.4 eV on ZnS, ZnTe and CdTe. The difference between two contacts on one III–V crystal was worse than predicting none, and so was that between two nitrides or other such compounds on Si or Ge. On Ge, counting a later comparison, six of the seven contacts that were calculated under 0.35 eV measure 0.49 to 0.60. The ordered alloys, InAs, GaSb, AlSb, AlP, BP, BAs, BeTe, CdSe, the polar faces of CdS, compound contacts on any of these but Si and Ge, hole barriers, interface energies and the effect of changing the face are unchecked.", "properties": {"electron barrier": {"bar": "missed, with an error in a change of 0.42 eV, against a bar of 0.40 and 1.50 for predicting no change, once two partly finished cases are counted", "least_change_taken_as_resolved": "0.45 eV"}}, "failed": {"a barrier's change between two contacts on one III–V crystal": "an error in a change of 0.22 eV, against a bar of 0.40 and 0.17 for predicting no change", "a barrier's change between two nitrides or other such compounds on Si or Ge": "an error in a change of 0.36 eV, against a bar of 0.40 and 0.26 for predicting no change"}}, "known_limit": "Where our DFT code holds a lanthanide's 4f shell in the core, it uses pslibrary's PAW files with an added f projector. That projector was set by agreement with VASP, so a repeat in VASP isn't wholly independent.", "notes": ["arsenic's chemical potential is against its layers as r²SCAN relaxed them, which lie much further apart than in grey arsenic", "the 4f electrons of Ho are held in the core, as for a trivalent atom", "every interface is clean and at 0 K; the search lets the outer 3 to 4 Å of each crystal mix, which for a reactive metal can take up most or all of the contact, as that may be only 11 Å thick", "the search is short and can miss the lowest arrangement, and the barriers have no image lowering or band bending", "the k-mesh is shifted to leave out the zone's centre, so states at a band's very edge aren't sampled; a negative barrier means that the Fermi level lies in the band, and its size is rough", "VASP supplied the band edges' small steps from the k-mesh to the true extrema, and the spin–orbit shift", "the learned potential was given Y in place of Ho"], "caution": "Some of these results are doubtful; see the notes after them.", "electron_barrier_eV": 0.67, "hole_barrier_eV": 0.56, "hse06_band_gap_eV": 1.23, "interface_energy_J_per_m2": -3.63, "interface_energy_with_no_reservoir_J_per_m2": -3.23, "values_are": "means over the cells", "cells_without_a_result": 0, "barrier_standard_error_eV": 0.14, "barrier_standard_error_is": "from the 0.14 eV by which such a contact's cells usually scatter", "chemical_potentials_against_the_elements_eV": {"Ga": -0.45, "As": -0.45, "Ho": 0.0}, "cells": [{"contact_face": "(10-11)", "contact_strains_percent": [5.1, -6.0], "area_angstrom2": 45.5, "formula": "As27Ga22Ho20", "electron_barrier_eV": 0.67, "hole_barrier_eV": 0.56, "interface_energy_J_per_m2": -3.63, "rough_electron_barriers_at_the_semiconductors_upper_and_lower_faces_from_the_field_in_its_middle_eV": [0.73, 0.61], "depth_of_the_deepest_atom_whose_bonding_differs_from_the_bulks_angstrom": 4.0, "k_mesh": [4, 4, 1], "largest_force_eV_per_angstrom": 0.087, "relaxation_settled": true, "thickest_mixed_layer_angstrom": 8.7, "contact_atoms": 20, "contact_atoms_over_3.6_angstrom_from_the_semiconductors": 0, "structure_from_the_learned_potential": {"lattice_angstrom": [[4.01, 5.671, 0.0], [-4.01, 5.671, 0.0], [0.251, -3.875, 37.856]], "species": ["Ho", "As", "Ho", "Ga", "Ho", "Ho", "As", "Ho", "As", "Ho", "Ho", "Ga", "As", "Ho", "Ga", "Ga", "As", "As", "Ga", "As", "Ga", "As", "Ga", "As", "Ga", "As", "Ga", "As", "Ga", "As", "Ga", "As", "Ga", "As", "Ga", "As", "Ga", "As", "Ga", "As", "Ga", "As", "Ga", "As", "Ga", "As", "As", "Ga", "As", "Ga", "Ga", "As", "Ho", "Ho", "As", "Ho", "As", "As", "Ho", "Ho", "Ho", "As", "Ga", "Ho", "Ho", "Ho", "Ho", "Ho", "Ho"], "cartesian_positions_angstrom": [[-0.96, 0.066, -17.153], [-3.156, 9.33, -18.134], [0.594, 3.81, -15.325], [2.593, 7.334, -14.864], [-2.483, 6.138, -14.535], [0.058, 8.623, -14.494], [-2.316, 8.432, -12.806], [1.898, 5.629, -12.549], [-3.406, 4.749, -12.31], [-0.966, 3.412, -12.125], [-0.391, 8.511, -10.567], [0.01, 5.534, -10.151], [2.149, 7.178, -10.111], [-3.12, 6.326, -10.072], [-2.007, 8.358, -8.131], [2.043, 8.571, -7.967], [0.015, 9.99, -8.113], [0.074, 4.28, -8.02], [0.0, 0.0, -6.015], [-2.005, 7.088, -6.015], [0.0, 5.671, -6.015], [2.005, 7.088, -6.015], [2.005, 2.835, -4.01], [0.0, 9.924, -4.01], [-2.005, 2.835, -4.01], [0.0, 4.253, -4.01], [-4.01, 5.671, -2.005], [-2.005, 7.088, -2.005], [0.0, 5.671, -2.005], [2.005, 7.088, -2.005], [2.005, 2.835, 0.0], [0.0, 9.924, 0.0], [-2.005, 2.835, 0.0], [0.0, 4.253, 0.0], [0.0, 0.0, 2.005], [-2.005, 7.088, 2.005], [0.0, 5.671, 2.005], [2.005, 7.088, 2.005], [-2.005, 8.506, 4.01], [0.0, 9.924, 4.01], [-2.005, 2.835, 4.01], [0.0, 4.253, 4.01], [0.0, 0.0, 6.015], [-2.005, 7.088, 6.015], [0.0, 5.671, 6.015], [2.005, 7.088, 6.015], [-0.05, 10.043, 8.1], [-2.047, 8.588, 7.944], [-0.03, 4.352, 8.144], [2.095, 8.294, 8.115], [-0.332, 0.907, 9.59], [-1.958, 7.138, 9.922], [0.807, 6.14, 10.402], [-2.412, 4.229, 10.481], [3.332, 5.484, 11.898], [-1.895, 8.607, 12.294], [-0.342, 4.378, 12.337], [0.74, 7.977, 12.565], [-0.791, 2.047, 13.776], [0.752, 10.249, 14.34], [0.309, 5.981, 14.502], [-2.304, 7.171, 15.041], [-1.158, 3.649, 16.17], [1.587, 3.677, 16.904], [3.439, 6.521, 17.147], [-1.164, 6.095, 17.523], [0.764, 8.807, 17.99], [-0.566, 3.369, 20.145], [2.216, 5.485, 20.25]]}, "structure_relaxed_in_r2scan": {"lattice_angstrom": [[4.01, 5.671, 0.0], [-4.01, 5.671, 0.0], [0.017, -3.612, 37.174]], "species": ["Ho", "As", "Ho", "Ga", "Ho", "Ho", "As", "Ho", "As", "Ho", "Ho", "Ga", "As", "Ho", "Ga", "Ga", "As", "As", "Ga", "As", "Ga", "As", "Ga", "As", "Ga", "As", "Ga", "As", "Ga", "As", "Ga", "As", "Ga", "As", "Ga", "As", "Ga", "As", "Ga", "As", "Ga", "As", "Ga", "As", "Ga", "As", "As", "Ga", "As", "Ga", "Ga", "As", "Ho", "Ho", "As", "Ho", "As", "As", "Ho", "Ho", "Ho", "As", "Ga", "Ho", "Ho", "Ho", "Ho", "Ho", "Ho"], "cartesian_positions_angstrom": [[-0.791, -0.468, -16.757], [-3.197, 10.123, -18.125], [0.729, 3.747, -15.252], [2.593, 7.327, -14.984], [-2.46, 6.105, -14.454], [0.091, 8.545, -14.284], [-2.321, 8.373, -12.704], [1.92, 5.589, -12.602], [-3.39, 4.739, -12.213], [-0.954, 3.443, -12.119], [-0.416, 8.465, -10.532], [0.008, 5.532, -10.208], [2.126, 7.194, -10.163], [-3.131, 6.336, -10.028], [-2.042, 8.393, -8.124], [2.05, 8.561, -7.982], [0.022, 9.984, -8.126], [0.054, 4.301, -8.028], [0.0, 0.0, -6.015], [-2.005, 7.088, -6.015], [0.0, 5.671, -6.015], [2.005, 7.088, -6.015], [2.005, 2.835, -4.01], [0.0, 9.924, -4.01], [-2.005, 2.835, -4.01], [0.0, 4.253, -4.01], [-4.01, 5.671, -2.005], [-2.005, 7.088, -2.005], [0.0, 5.671, -2.005], [2.005, 7.088, -2.005], [2.005, 2.835, 0.0], [0.0, 9.924, 0.0], [-2.005, 2.835, 0.0], [0.0, 4.253, 0.0], [0.0, 0.0, 2.005], [-2.005, 7.088, 2.005], [0.0, 5.671, 2.005], [2.005, 7.088, 2.005], [-2.005, 8.506, 4.01], [0.0, 9.924, 4.01], [-2.005, 2.835, 4.01], [0.0, 4.253, 4.01], [0.0, 0.0, 6.015], [-2.005, 7.088, 6.015], [0.0, 5.671, 6.015], [2.005, 7.088, 6.015], [-0.053, 10.033, 8.069], [-2.04, 8.586, 7.955], [-0.044, 4.313, 8.136], [2.063, 8.239, 8.169], [-0.264, 0.864, 9.589], [-1.881, 7.063, 9.874], [0.901, 6.048, 10.329], [-2.45, 4.183, 10.477], [3.363, 5.424, 11.926], [-1.821, 8.548, 12.193], [-0.264, 4.226, 12.151], [0.769, 7.89, 12.52], [-0.768, 2.012, 13.679], [0.681, 10.125, 14.388], [0.298, 5.812, 14.289], [-2.241, 7.119, 14.895], [-1.247, 3.678, 16.244], [1.619, 3.534, 16.823], [3.021, 6.574, 16.88], [-0.757, 6.197, 17.39], [0.77, 9.387, 18.41], [-0.187, 3.366, 19.907], [2.138, 5.758, 19.955]]}}], "notes_on_the_results": {"notes": ["in cell 1 the two interfaces together are rich in the semiconductor's anions, as the search could choose among a face's endings and add atoms; a real contact with fewer to draw on could have another barrier", "in cell 1 none of the contact's atoms is clear of the semiconductor's, so the Fermi level is the reacted layer's, which needn't be a metal", "in its cell the two crystals have mixed, so the interface isn't abrupt: the barrier there is that of the mixed layer found, and not of the contact's own crystal and face, and the interface energy includes the heat of that reaction, as far as this thin cell and short search let it go", "the search could add or remove atoms at the chemical potentials given, as if from a reservoir, and the interface energy includes what that gained; had the two crystals been their only source, with pure elements left over, the same cells would give −3.23 J/m², or less if those elements reacted in turn", "the calculated gap is 0.2 to 0.4 eV narrower than the measured one"]}, "run_times": ["structure search with the learned potential PET-MAD, 4 runs (69 to 177 atoms): 364 to 1,059 s each on 16 vCPUs (AMD EPYC, Intel Xeon).", "r²SCAN relaxation in our DFT code (69 atoms): 200 s on 16 vCPUs (Intel Xeon).", "r²SCAN single point in our DFT code (69 atoms): 157 s on 16 vCPUs (AMD EPYC)."]}